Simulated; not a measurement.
{"formula": "Eu11Cd6Sb12", "space_group": "C2/m", "property": "relaxed structure and formation energy", "method": {"name": "r²SCAN+rVV10", "program": "dft"}, "notes": ["A learned potential took the relaxation's first steps, and DFT finished it. No distortion of lower symmetry was looked for, except any that an order of spins or orbitals brings, so the crystal may be unstable against one.", "The hull is built from a list of measured and predicted phases of these elements, in the same method. Most of those were relaxed by a learned potential and then loosely by DFT, which in a few left the potential's cell as it was.", "A label such as Eu1 counts that element's sites, in the structure's order.", "Our list of phases has no other structure of this formula, so none was compared.", "r²SCAN can make the volume of a compound of divalent Eu 5% too small."], "caution": "Some of these results are doubtful; see the notes after them.", "structure": {"cell": {"a": 32.316, "b": 4.707, "c": 12.264, "beta": 110.3}, "sites": [["Eu", "2a", 0, 0, 0], ["Eu", "4i", 0.0195, 0, 0.6773], ["Eu", "4i", 0.1139, 0, 0.5073], ["Eu", "4i", 0.1252, 0, 0.0127], ["Eu", "4i", 0.1998, 0, 0.3417], ["Eu", "4i", 0.2757, 0, 0.1324], ["Cd", "4i", 0.2213, 0, 0.6629], ["Cd", "4i", 0.3976, 0, 0.2522], ["Cd", "4i", 0.4523, 0, 0.7491], ["Sb", "4i", 0.0906, 0, 0.2317], ["Sb", "4i", 0.1533, 0, 0.7878], ["Sb", "4i", 0.2982, 0, 0.8684], ["Sb", "4i", 0.3094, 0, 0.4766], ["Sb", "4i", 0.453, 0, 0.1125], ["Sb", "4i", 0.4551, 0, 0.4997]], "relaxed_in": "r²SCAN+rVV10", "before_relaxation": {"source": "a calculated one from the Open Quantum Materials Database", "space_group": "C2/m", "cell": {"a": 32.493, "b": 4.741, "c": 12.38, "beta": 110.27}, "sites": [["Eu", "2a", 0, 0, 0], ["Eu", "4i", 0.0195, 0, 0.6823], ["Eu", "4i", 0.1143, 0, 0.5079], ["Eu", "4i", 0.1257, 0, 0.0146], ["Eu", "4i", 0.2008, 0, 0.3418], ["Eu", "4i", 0.2758, 0, 0.1334], ["Cd", "4i", 0.2205, 0, 0.6642], ["Cd", "4i", 0.3984, 0, 0.2532], ["Cd", "4i", 0.4529, 0, 0.7525], ["Sb", "4i", 0.0911, 0, 0.233], ["Sb", "4i", 0.1533, 0, 0.789], ["Sb", "4i", 0.2975, 0, 0.869], ["Sb", "4i", 0.3102, 0, 0.4773], ["Sb", "4i", 0.4526, 0, 0.1109], ["Sb", "4i", 0.4563, 0, 0.5005]]}}, "values": {"formation_energy_eV_per_atom": -0.977, "energy_above_hull_meV_per_atom": 0, "cohesive_energy_eV_per_atom": 3.32, "band_gap_eV": 0.0, "states_at_fermi_level_per_eV_per_atom": 0.16, "unenhanced_sommerfeld_coefficient_mJ_per_K2_per_mol_of_atoms": 0.38, "density_g_per_cm3": 7.23, "volume_Å3_per_atom": 30.16, "magnetic_order": "ferromagnetic", "kind_of_order_is_decided_in_this_method": false, "net_moment_μB_per_formula_unit": 76.95, "formation_energy_with_spin_orbit_eV_per_atom": -0.979, "band_gap_with_spin_orbit_eV": 0.0, "states_at_fermi_level_with_spin_orbit_per_eV_per_atom": null, "dimensions_of_bonding": 3, "is_polar": false, "nearest_neighbours_Å": {"Cd–Sb": 2.78, "Sb–Sb": 2.9, "Eu–Sb": 3.19}, "neighbours": {"Eu1": "6 Sb (2 at 3.30 and 4 at 3.35 Å) and 4 Cd at 3.75 Å", "Eu2": "6 Sb (2 at 3.37, 2 at 3.39 and 2 at 3.49 Å), 4 Cd (2 at 3.44 and 2 at 3.51 Å) and 5 Eu at 4.09 to 4.34 Å [2 more Sb at 4.06 to 4.08 Å]", "Eu3": "6 Sb at 3.20 to 3.37 Å and 1 Cd at 3.33 Å", "Eu4": "6 Sb at 3.19 to 3.40 Å, 2 Cd at 3.87 Å and 2 Eu at 3.92 and 3.99 Å", "Eu5": "6 Sb at 3.31 to 3.51 Å, 3 Cd (2 at 3.48 and 1 at 3.75 Å) and 2 Eu at 3.92 and 3.97 Å", "Eu6": "5 Sb (2 at 3.19, 2 at 3.35 and 1 at 3.56 Å), 3 Cd (2 at 3.42 and 1 at 3.70 Å) and 2 Eu at 3.89 Å [1 more Sb at 3.98 Å]", "Cd1": "4 Sb (1 at 2.86, 2 at 2.88 and 1 at 3.08 Å) and 6 Eu at 3.33 to 3.75 Å", "Cd2": "4 Sb (2 at 2.82, 1 at 2.88 and 1 at 2.96 Å) and 3 Eu (2 at 3.44 and 1 at 3.70 Å)", "Cd3": "4 Sb (2 at 2.78, 1 at 2.94 and 1 at 3.09 Å) and 4 Eu (2 at 3.51 and 2 at 3.75 Å)", "Sb1": "2 Cd at 2.78 Å (116° apart) and 4 Eu at 3.20 to 3.31 Å", "Sb2": "3 Cd (2 at 2.82 and 1 at 3.08 Å) and 4 Eu (3 at 3.19 and 1 at 3.23 Å)", "Sb3": "1 Cd at 2.86 Å and 7 Eu at 3.35 to 3.56 Å", "Sb4": "2 Cd at 2.88 Å (110° apart) and 5 Eu (2 at 3.32, 1 at 3.35 and 2 at 3.37 Å) [1 more Eu at 3.98 Å]", "Sb5": "2 Cd at 2.88 and 2.94 Å (113° apart) and 6 Eu (2 at 3.35, 2 at 3.37 and 2 at 3.40 Å)", "Sb6": "1 Sb at 2.90 Å, 2 Cd at 2.96 and 3.09 Å and 6 Eu (2 at 3.22, 2 at 3.39 and 2 at 3.49 Å)"}, "lowest_mixture_of_other_formulas": [{"formula": "Eu2CdSb2", "space_group": "Cmc2_1", "share_of_atoms": 0.69, "formation_energy_eV_per_atom": -1.006, "structure_is_by_analogy": true}, {"formula": "Eu3Cd2Sb4", "space_group": "C2/m", "share_of_atoms": 0.31, "formation_energy_eV_per_atom": -0.898, "structure_is_by_analogy": true}], "energy_above_that_mixture_meV_per_atom": -4}, "notes_on_the_results": {"notes": ["The values with spin–orbit coupling rest on a further run, with no atom moved and the spins started along c. All the others leave it out. The states vary steeply with energy near the Fermi level, so their average can be far from the density at that level itself.", "The states at the Fermi level are averaged over about 0.1 eV. Its bands overlap so little that this average may be what gives it most of them, so they and the Sommerfeld coefficient are only rough.", "The formation energy is relative to distorted bcc Eu (antiferromagnetic in r²SCAN+rVV10), hcp Cd and rhombohedral Sb.", "The magnetic order is undecided, since the lowest states are too close to rank with confidence.", "It has no gap, as the valence and conduction bands overlap, by at least 0.12 eV. r²SCAN puts europium's filled 4f states too high, which often closes a gap, and then makes its magnetic order unreliable. In that functional the crystal's electrons nearly fill whole bands, so the real one may well be a semiconductor.", "With spin–orbit coupling it has no gap, as the valence and conduction bands, of both spins together, overlap by at least 0.09 eV. Without it there is none, as they overlap by at least 0.12 eV. The two overlaps come from different k-points, so a change in them needn't all be the coupling's.", "r²SCAN+rVV10 can choose the wrong magnetic order in a metal."], "on_the_method": {"known_error": "On compounds with a large volume per atom in our tests, it missed measured formation enthalpies by 0.06 eV per atom and volumes by 1.7% on average. Its competing phases and elements may have used any of our builds. Put on one zero, their energies agreed within 0.13 meV per atom in nine of ten, but about one magnetic run in fifty ended in another state."}}, "run_times": {"relaxation_and_ground_state": ["The learned potential PET-OMat, first guess at the structure, which DFT may not use (29 atoms): 9 s on 4 vCPUs (AMD EPYC).", "r²SCAN+rVV10 single point, 77 runs (spin-polarised): from 23 s (29 atoms, 48 k-points, light settings) to 6.6 min (29 atoms, 160 k-points) on 16 vCPUs, summing to 91 min.", "r²SCAN+rVV10 relaxation (29 atoms, 48 k-points, spin-polarised, 5 steps): 3.6 min on 16 vCPUs (Intel Xeon).", "r²SCAN+rVV10 single point with band energies, 4 runs (29 atoms, 160 k-points, spin-polarised): from 2.3 min (bands at 37 k-points) to 3.4 min (bands at 18 k-points) on 16 vCPUs, summing to 12 min.", "r²SCAN+rVV10 single point with density of states (29 atoms, 36 k-points, 288-point k-mesh for the density of states, spin-polarised): 3.3 min on 16 vCPUs (Intel Xeon).", "r²SCAN+rVV10+SOC single point with density of states (29 atoms, 36 k-points, 288-point k-mesh for the density of states): 5.4 min on 16 vCPUs (AMD EPYC).", "r²SCAN+rVV10+SOC single point with band energies (29 atoms, 36 k-points, bands at 15 k-points): 3.2 min on 16 vCPUs (AMD EPYC).", "Together these used 32 vCPU-hours."]}}